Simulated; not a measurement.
{"material": "amorphous Sc₀.₉Al₀.₁O₁.₅ on monolayer WSe₂", "family": "amorphous insulators on monolayer channels", "design": {"channel": "WSe2", "host": "Sc", "guest": "Al", "share": 0.1, "nitrogen": 0}, "what": "one periodic stack of amorphous Sc₀.₉Al₀.₁O₁.₅ and monolayer WSe₂, with two interfaces", "formula": "Al5Sc45W12H8O79Se24", "method": "A stack is periodic, with one perfect trigonal prismatic sheet of 12 formula units between the two faces of a film of the insulator. The film was melted and quenched alone by the learned potential PET-MAD, with every mass set to 25 u, and four hydrogens on each face, which extra anions balance (two H₂O in an oxide). Restraints kept it within 21 Å, the anions apart, and each hydrogen on an anion near its face. That potential, with D3's dispersion, laid the sheet on the film and set the stack's height. Then r²SCAN+rVV10 relaxed its atoms for up to about eight steps at Γ, and r²SCAN at one other k-point lined up the sheet and the film's middle by the potentials at their atoms. The insulator's edges are medians over 6 cells of the glass alone, which PET-MAD quenched and r²SCAN relaxed. They are from PBE0 with 1/ε∞ of exact exchange, in one snapshot of PET-MAD's zero-point and 300 K vibrations. The sheet is cut from the 2H crystal, as r²SCAN+rVV10 relaxes that. Its edges are the free sheet's in HSE06, each moved as spin–orbit coupling moves r²SCAN's. The code is our DFT code, but for the crystal, the spin–orbit shifts and the glass's ε∞, which are VASP's.", "check_against_measurements": {"summary": "This method failed its check, against 20 barriers for holes by photoemission on MoS₂ and WS₂ of one or more layers. A change of insulator was 1.31 eV off (root mean square), where 0.5 was allowed and predicting no change gives 1.28. The values were 1.0 eV off, and the worst, one each of TiO₂ and ZnO, 2.5 eV. Three changes of channel on silica were 0.95 eV off, against 0.57. Six conduction edges by internal photoemission were from 0.4 eV too low to 1.4 eV too high. These figures are from before hydrogen was tethered to the anions in the melt. The channel's gap, which the barrier for electrons subtracts, is unchecked, as are the density, the permittivity and the bonds.", "properties": {}}, "caveats": ["The barriers rest on the dipoles of the film's faces, which the potential and the assumed amount of hydrogen set, and the standard errors leave that out. The potential feels no long-range field, and nothing keeps a film unpolarised. So a stack's barriers are for the film's middle, between faces whose own can differ by 2 eV. An insulator that is grown on a sheet may meet it quite differently, and its screening of the sheet's gap isn't included.", "A stack has a gap if r²SCAN gives it over 0.3 eV at its one k-point. The others are averaged in, and the mean is unsound if they are the majority.", "By our own rule, a cell is partly crystallised if its cations' strongest Bragg peak is over half a perfect crystal's. Glassy ones have 0.15 to 0.4 of it, and some lie between.", "The hybrid's gaps of these glasses can miss those of real films by about 2 eV either way. Silica's is 9.9 eV against a measured 8.9 (Afanas'ev and Stesmans, 2000).", "The quick quench leaves defects in some films, such as molecules of water, or silicon with under four anions."], "this_stack": {"electron_barrier_ev": 2.553, "hole_barrier_ev": 1.644, "r2scan_gap_at_one_k_point_ev": 2.276}, "mean_of_all_stacks": {"electron_barrier_ev": 2.127, "hole_barrier_ev": 2.07, "percent_with_a_gap": 100.0}, "partly_crystallised": false, "strongest_bragg_peak_of_the_cations": 0.21, "closest_pair_across_without_hydrogen": {"atoms": "Se–Sc", "angstrom": 3.23}, "hydrogens_on_no_anion": 0, "oxygens_with_two_or_more_hydrogens": 0, "quench_ps": 14.7, "structure_from_learned_potential": {"lattice_angstrom": [[11.424, 0.0, 0.0], [-5.712, 9.894, 0.0], [0.0, 0.0, 23.328]], "sites_fractional": [["W", 0.1692, 0.6902, 0.0643], ["Se", 0.8367, 0.3583, 0.9927], ["Se", 0.8366, 0.3578, 0.1361], ["W", 0.3368, 0.0247, 0.0639], ["Se", 0.0029, 0.6907, 0.993], ["Se", 0.0029, 0.6907, 0.1359], ["W", 0.1703, 0.1919, 0.0639], ["Se", 0.8366, 0.8566, 0.9925], ["Se", 0.8358, 0.8593, 0.1349], ["W", 0.3365, 0.5243, 0.0641], ["Se", 0.0045, 0.1925, 0.9923], ["Se", 0.0027, 0.1917, 0.1343], ["W", 0.5022, 0.8559, 0.0633], ["Se", 0.1701, 0.5247, 0.9927], ["Se", 0.17, 0.5244, 0.1358], ["W", 0.5037, 0.3594, 0.0644], ["Se", 0.1692, 0.0236, 0.9933], ["Se", 0.1702, 0.0243, 0.1348], ["W", 0.6695, 0.6908, 0.0642], ["Se", 0.3369, 0.3577, 0.9927], ["Se", 0.3361, 0.3579, 0.1357], ["W", 0.8373, 0.0246, 0.063], ["Se", 0.503, 0.6898, 0.9924], ["Se", 0.5027, 0.691, 0.1354], ["W", 0.6711, 0.1924, 0.0643], ["Se", 0.3355, 0.8576, 0.9925], ["Se", 0.3371, 0.8576, 0.1348], ["W", 0.8366, 0.5243, 0.0645], ["Se", 0.5046, 0.1922, 0.9938], ["Se", 0.5035, 0.1926, 0.1346], ["W", 0.0019, 0.8567, 0.0644], ["Se", 0.6705, 0.5246, 0.9929], ["Se", 0.6705, 0.5255, 0.1361], ["W", 0.0032, 0.359, 0.064], ["Se", 0.6695, 0.0246, 0.9924], ["Se", 0.6701, 0.0224, 0.1335], ["Sc", 0.29, 0.726, 0.7732], ["O", 0.4804, 0.4962, 0.604], ["O", 0.4301, 0.1502, 0.7472], ["Sc", 0.9998, 0.4756, 0.521], ["O", 0.1697, 0.2652, 0.7724], ["Sc", 0.3267, 0.5803, 0.407], ["O", 0.2727, 0.6783, 0.3462], ["O", 0.6339, 0.0527, 0.34], ["Sc", 0.6361, 0.907, 0.7551], ["O", 0.2783, 0.9716, 0.6622], ["Sc", 0.4683, 0.8409, 0.3528], ["O", 0.4288, 0.5669, 0.4796], ["O", 0.2729, 0.3306, 0.5388], ["Sc", 0.5073, 0.1375, 0.3181], ["Sc", 0.0942, 0.261, 0.5808], ["O", 0.1484, 0.4629, 0.5773], ["O", 0.2379, 0.3742, 0.404], ["O", 0.8592, 0.5577, 0.3651], ["O", 0.9225, 0.2429, 0.772], ["Sc", 0.803, 0.7617, 0.7375], ["O", 0.0979, 0.5667, 0.8106], ["Sc", 0.471, 0.5729, 0.7237], ["O", 0.286, 0.9408, 0.4829], ["Sc", 0.4128, 0.2979, 0.5934], ["O", 0.2891, 0.1582, 0.4363], ["Sc", 0.7626, 0.0517, 0.6352], ["Sc", 0.7742, 0.3972, 0.6236], ["Sc", 0.1597, 0.0246, 0.5021], ["Sc", 0.6568, 0.6689, 0.611], ["O", 0.6547, 0.8531, 0.6654], ["O", 0.7785, 0.3589, 0.5344], ["Sc", 0.6158, 0.6588, 0.4371], ["O", 0.5862, 0.0727, 0.4878], ["O", 0.797, 0.404, 0.7177], ["Sc", 0.3055, 0.9342, 0.5799], ["O", 0.8505, 0.963, 0.3119], ["Sc", 0.0284, 0.5358, 0.3702], ["Al", 0.6965, 0.4536, 0.5156], ["O", 0.9731, 0.553, 0.6089], ["O", 0.9428, 0.718, 0.7696], ["O", 0.8159, 0.1496, 0.2486], ["O", 0.8903, 0.3763, 0.4361], ["O", 0.2538, 0.8875, 0.8017], ["Sc", 0.2215, 0.748, 0.4743], ["O", 0.5104, 0.9874, 0.6064], ["Sc", 0.4881, 0.0642, 0.6812], ["O", 0.4143, 0.7937, 0.4443], ["O", 0.7346, 0.5677, 0.4594], ["Sc", 0.4567, 0.1385, 0.4738], ["Sc", 0.2119, 0.1423, 0.3593], ["Sc", 0.7698, 0.2395, 0.3764], ["O", 0.8364, 0.2588, 0.6316], ["Sc", 0.9852, 0.1128, 0.7449], ["Al", 0.6598, 0.0145, 0.2671], ["Sc", 0.038, 0.2986, 0.4251], ["Sc", 0.076, 0.0088, 0.634], ["O", 0.8311, 0.1255, 0.4249], ["O", 0.5236, 0.3375, 0.5075], ["O", 0.5823, 0.8398, 0.2749], ["O", 0.4527, 0.3952, 0.7427], ["O", 0.3488, 0.0995, 0.8779], ["O", 0.0783, 0.1019, 0.2558], ["O", 0.9997, 0.6562, 0.5029], ["O", 0.101, 0.7374, 0.4027], ["O", 0.6711, 0.608, 0.6901], ["Al", 0.8534, 0.2787, 0.7106], ["Sc", 0.9201, 0.713, 0.4307], ["O", 0.3173, 0.5696, 0.7708], ["O", 0.11, 0.8952, 0.5699], ["Sc", 0.1242, 0.4134, 0.7782], ["O", 0.04, 0.1391, 0.3749], ["Sc", 0.8503, 0.588, 0.2777], ["O", 0.9912, 0.2806, 0.5117], ["O", 0.3846, 0.2283, 0.3066], ["Sc", 0.1223, 0.8621, 0.7245], ["Sc", 0.7858, 0.1885, 0.5034], ["Sc", 0.3583, 0.5465, 0.5638], ["O", 0.7138, 0.8604, 0.4686], ["O", 0.6034, 0.7219, 0.7711], ["O", 0.0311, 0.0686, 0.551], ["O", 0.5394, 0.0621, 0.2396], ["O", 0.8289, 0.9427, 0.766], ["O", 0.4435, 0.871, 0.7201], ["O", 0.2388, 0.2183, 0.6435], ["O", 0.1536, 0.702, 0.71], ["O", 0.8236, 0.7969, 0.5656], ["O", 0.7699, 0.0251, 0.5491], ["O", 0.5096, 0.4654, 0.4009], ["Sc", 0.5942, 0.347, 0.7359], ["Sc", 0.2838, 0.2134, 0.7282], ["O", 0.5638, 0.2771, 0.6506], ["O", 0.1102, 0.945, 0.3296], ["O", 0.8745, 0.7688, 0.2593], ["O", 0.3474, 0.6072, 0.6556], ["Sc", 0.9633, 0.1782, 0.2957], ["O", 0.5862, 0.2425, 0.3953], ["O", 0.1088, 0.0297, 0.7274], ["Al", 0.8608, 0.9362, 0.5235], ["O", 0.9636, 0.8127, 0.6647], ["Sc", 0.8593, 0.9637, 0.4013], ["O", 0.9574, 0.105, 0.6561], ["O", 0.1459, 0.5376, 0.4487], ["O", 0.3696, 0.9544, 0.3371], ["O", 0.277, 0.7443, 0.5668], ["Sc", 0.3708, 0.3651, 0.461], ["O", 0.5313, 0.7434, 0.5666], ["O", 0.0422, 0.6333, 0.289], ["O", 0.6892, 0.104, 0.7111], ["O", 0.7381, 0.5419, 0.5815], ["Sc", 0.9771, 0.567, 0.7522], ["O", 0.7175, 0.3217, 0.2985], ["O", 0.0397, 0.4343, 0.7037], ["Sc", 0.9449, 0.7114, 0.5832], ["O", 0.6282, 0.2699, 0.8158], ["Al", 0.9779, 0.9291, 0.2859], ["O", 0.9784, 0.3367, 0.3416], ["Sc", 0.6525, 0.444, 0.3715], ["Sc", 0.1816, 0.8058, 0.3273], ["O", 0.9681, 0.9176, 0.4613], ["O", 0.7867, 0.7585, 0.3812], ["Sc", 0.4544, 0.0747, 0.8205], ["O", 0.5286, 0.6999, 0.3694], ["O", 0.6559, 0.5443, 0.2974], ["O", 0.3464, 0.1214, 0.5511], ["Sc", 0.4646, 0.8017, 0.6367], ["Sc", 0.1497, 0.5751, 0.6432], ["Sc", 0.6789, 0.735, 0.3063], ["Sc", 0.5632, 0.8854, 0.506], ["O", 0.5297, 0.9369, 0.8288], ["H", 0.4275, 0.3215, 0.2944], ["H", 0.7533, 0.2919, 0.2673], ["H", 0.1395, 0.1215, 0.2241], ["H", 0.4632, 0.9948, 0.2182], ["H", 0.3685, 0.1839, 0.8946], ["H", 0.7167, 0.2861, 0.8259], ["H", 0.557, 0.9215, 0.8659], ["H", 0.2011, 0.8795, 0.8353]]}, "structure_after_r2scan": {"lattice_angstrom": [[11.424, 0.0, 0.0], [-5.712, 9.894, 0.0], [0.0, 0.0, 23.328]], "sites_fractional": [["W", 0.1497, 0.6437, 0.0374], ["Se", 0.8171, 0.3108, 0.9655], ["Se", 0.8168, 0.3108, 0.1092], ["W", 0.3163, 0.9768, 0.0369], ["Se", 0.9838, 0.6443, 0.9654], ["Se", 0.9831, 0.6434, 0.1093], ["W", 0.15, 0.1437, 0.0372], ["Se", 0.8172, 0.8107, 0.9659], ["Se", 0.817, 0.8105, 0.1097], ["W", 0.3171, 0.4784, 0.0377], ["Se", 0.9836, 0.1438, 0.9656], ["Se", 0.9843, 0.1448, 0.1093], ["W", 0.4833, 0.8102, 0.0379], ["Se", 0.1503, 0.4773, 0.9657], ["Se", 0.1498, 0.4773, 0.1092], ["W", 0.484, 0.3114, 0.0366], ["Se", 0.1489, 0.9763, 0.9655], ["Se", 0.1504, 0.9772, 0.109], ["W", 0.6503, 0.6445, 0.0376], ["Se", 0.3163, 0.3121, 0.9661], ["Se", 0.3175, 0.3107, 0.1087], ["W", 0.8184, 0.9775, 0.038], ["Se", 0.4838, 0.6445, 0.9658], ["Se", 0.4838, 0.6442, 0.1096], ["W", 0.6506, 0.1443, 0.0375], ["Se", 0.3168, 0.8095, 0.9656], ["Se", 0.3166, 0.811, 0.1091], ["W", 0.817, 0.4775, 0.0371], ["Se", 0.4839, 0.1434, 0.9652], ["Se", 0.483, 0.1445, 0.1081], ["W", 0.9832, 0.8101, 0.0377], ["Se", 0.651, 0.4789, 0.9653], ["Se", 0.6501, 0.477, 0.1088], ["W", 0.9835, 0.3105, 0.0374], ["Se", 0.6516, 0.9767, 0.9672], ["Se", 0.6509, 0.9777, 0.1094], ["Sc", 0.2909, 0.7361, 0.7814], ["O", 0.4864, 0.5069, 0.6138], ["O", 0.4526, 0.1695, 0.75], ["Sc", 0.0088, 0.4891, 0.5273], ["O", 0.1682, 0.2733, 0.7876], ["Sc", 0.3352, 0.5886, 0.4132], ["O", 0.2765, 0.6874, 0.3534], ["O", 0.6423, 0.0682, 0.3427], ["Sc", 0.6427, 0.9225, 0.7654], ["O", 0.2853, 0.9737, 0.6715], ["Sc", 0.4734, 0.8513, 0.358], ["O", 0.4317, 0.5786, 0.4881], ["O", 0.278, 0.3403, 0.5494], ["Sc", 0.5162, 0.1514, 0.3204], ["Sc", 0.0963, 0.272, 0.5878], ["O", 0.1533, 0.4743, 0.5854], ["O", 0.243, 0.3804, 0.4115], ["O", 0.8653, 0.5645, 0.3742], ["O", 0.9237, 0.251, 0.7811], ["Sc", 0.8046, 0.7707, 0.7463], ["O", 0.0998, 0.5784, 0.8208], ["Sc", 0.4685, 0.5818, 0.7329], ["O", 0.2915, 0.9529, 0.4906], ["Sc", 0.4151, 0.3042, 0.6062], ["O", 0.2939, 0.1692, 0.4457], ["Sc", 0.7735, 0.0612, 0.643], ["Sc", 0.7835, 0.4062, 0.6305], ["Sc", 0.1653, 0.0352, 0.5116], ["Sc", 0.6643, 0.6765, 0.621], ["O", 0.6671, 0.8587, 0.6744], ["O", 0.7881, 0.3722, 0.5413], ["Sc", 0.6223, 0.6731, 0.4463], ["O", 0.5922, 0.0847, 0.4954], ["O", 0.8021, 0.4117, 0.7252], ["Sc", 0.3118, 0.942, 0.5879], ["O", 0.8545, 0.97, 0.3189], ["Sc", 0.0416, 0.5505, 0.3754], ["Al", 0.7022, 0.4644, 0.5244], ["O", 0.9816, 0.5658, 0.6169], ["O", 0.9452, 0.7274, 0.7786], ["O", 0.8221, 0.1519, 0.2497], ["O", 0.8957, 0.3836, 0.4433], ["O", 0.2661, 0.9055, 0.8099], ["Sc", 0.2337, 0.7616, 0.48], ["O", 0.5169, 0.9922, 0.6132], ["Sc", 0.4974, 0.0736, 0.6887], ["O", 0.4241, 0.808, 0.4496], ["O", 0.7386, 0.5776, 0.4675], ["Sc", 0.4615, 0.1491, 0.4824], ["Sc", 0.2196, 0.1583, 0.3691], ["Sc", 0.7774, 0.254, 0.3814], ["O", 0.8474, 0.269, 0.639], ["Sc", 0.9897, 0.1215, 0.756], ["Al", 0.6646, 0.0239, 0.2707], ["Sc", 0.0423, 0.3077, 0.4306], ["Sc", 0.0857, 0.0248, 0.6445], ["O", 0.8354, 0.1359, 0.43], ["O", 0.5303, 0.3482, 0.5143], ["O", 0.5865, 0.8494, 0.2805], ["O", 0.4473, 0.4044, 0.7512], ["O", 0.3156, 0.1614, 0.8423], ["O", 0.0652, 0.0993, 0.2523], ["O", 0.0056, 0.667, 0.5098], ["O", 0.1084, 0.7525, 0.4086], ["O", 0.674, 0.6021, 0.7028], ["Al", 0.8581, 0.2866, 0.7187], ["Sc", 0.9275, 0.7234, 0.4388], ["O", 0.3163, 0.5782, 0.7798], ["O", 0.1171, 0.9062, 0.5794], ["Sc", 0.1234, 0.4207, 0.7901], ["O", 0.0445, 0.1494, 0.3797], ["Sc", 0.8507, 0.5913, 0.2886], ["O", 0.9991, 0.291, 0.5179], ["O", 0.3869, 0.2383, 0.3128], ["Sc", 0.1237, 0.8697, 0.7321], ["Sc", 0.7922, 0.2002, 0.5091], ["Sc", 0.3643, 0.5583, 0.5727], ["O", 0.7186, 0.8733, 0.476], ["O", 0.6043, 0.733, 0.7793], ["O", 0.0354, 0.0772, 0.5607], ["O", 0.5514, 0.0771, 0.2394], ["O", 0.8327, 0.9513, 0.777], ["O", 0.4513, 0.8771, 0.7284], ["O", 0.2489, 0.2218, 0.6569], ["O", 0.1541, 0.7084, 0.7195], ["O", 0.8261, 0.8031, 0.5716], ["O", 0.7768, 0.0365, 0.5563], ["O", 0.5109, 0.4786, 0.41], ["Sc", 0.6042, 0.3806, 0.7375], ["Sc", 0.2883, 0.216, 0.7501], ["O", 0.5748, 0.2935, 0.6552], ["O", 0.1186, 0.9624, 0.3331], ["O", 0.876, 0.7737, 0.2663], ["O", 0.3514, 0.6188, 0.6636], ["Sc", 0.9649, 0.1838, 0.2999], ["O", 0.5924, 0.2545, 0.3988], ["O", 0.1113, 0.0371, 0.7378], ["Al", 0.8657, 0.9457, 0.5312], ["O", 0.9647, 0.8229, 0.6732], ["Sc", 0.8648, 0.9739, 0.4085], ["O", 0.9654, 0.1167, 0.6665], ["O", 0.1522, 0.5486, 0.4537], ["O", 0.3787, 0.9657, 0.3382], ["O", 0.2882, 0.7558, 0.5676], ["Sc", 0.3765, 0.376, 0.4717], ["O", 0.5411, 0.7525, 0.5755], ["O", 0.0472, 0.6461, 0.2962], ["O", 0.6972, 0.1109, 0.7166], ["O", 0.7454, 0.552, 0.5902], ["Sc", 0.9772, 0.5747, 0.762], ["O", 0.7302, 0.3371, 0.2999], ["O", 0.0438, 0.442, 0.7139], ["Sc", 0.9518, 0.7232, 0.5912], ["O", 0.6232, 0.3131, 0.8267], ["Al", 0.9807, 0.9366, 0.2903], ["O", 0.9826, 0.346, 0.3466], ["Sc", 0.6567, 0.4577, 0.3842], ["Sc", 0.1868, 0.8213, 0.3328], ["O", 0.975, 0.9308, 0.4689], ["O", 0.7918, 0.7674, 0.3895], ["Sc", 0.4603, 0.1146, 0.8275], ["O", 0.5355, 0.712, 0.3767], ["O", 0.6594, 0.5524, 0.3083], ["O", 0.3539, 0.1312, 0.5602], ["Sc", 0.4781, 0.8124, 0.6464], ["Sc", 0.1513, 0.5795, 0.6539], ["Sc", 0.6845, 0.7454, 0.3138], ["Sc", 0.5664, 0.8963, 0.5157], ["O", 0.5544, 0.991, 0.834], ["H", 0.4353, 0.3343, 0.3043], ["H", 0.7649, 0.3028, 0.2701], ["H", 0.1469, 0.1302, 0.2307], ["H", 0.4734, 0.0099, 0.2191], ["H", 0.3087, 0.2298, 0.8636], ["H", 0.7102, 0.3343, 0.8416], ["H", 0.5961, 0.9926, 0.8704], ["H", 0.2051, 0.8922, 0.8412]]}, "definitions": "The barrier for holes is the channel's valence edge less the insulator's, and that for electrons is the insulator's conduction edge less the channel's. By our own rule, the glass's valence edge passes over one filled level for every 20 anions, which in oxides usually puts it 0.2 to 0.7 eV under the highest, and with nitrogen can put it further. Its conduction edge passes over up to as many empty levels that are spread over fewer than ten atoms.", "run_times": ["r²SCAN and HSE06 on the channel in our DFT code, 2 runs (3 to 12 atoms): 24 to 45 s each on 16 vCPUs (AMD EPYC, Intel Xeon).", "melt, quench and vibrations of the glass with PET-MAD, 6 runs (105 atoms): 1,690 to 1,758 s each on 4 vCPUs (AMD EPYC).", "r²SCAN relaxation of the glass in our DFT code, 6 runs (105 atoms): 90 to 302 s each on 16 vCPUs (AMD EPYC, Intel Xeon).", "levels of the glass in our DFT code, once with HSE06 and twice with dielectric-dependent PBE0, 6 runs (105 atoms): 228 to 776 s each on 16 vCPUs (AMD EPYC, Intel Xeon).", "melt and quench of the film with PET-MAD, 16 runs (137 atoms): 1,445 to 3,512 s each on 4 vCPUs (AMD EPYC).", "relaxation of the sheet on the film with PET-MAD and D3, 16 runs (173 atoms): 386 to 1,202 s each on 4 vCPUs (AMD EPYC).", "r²SCAN+rVV10 relaxation of the stack in our DFT code, 16 runs (173 atoms): 85 to 208 s each on 16 vCPUs (AMD EPYC, Intel Xeon)."]}